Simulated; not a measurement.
{"formula": "Cs3NiCl5", "space_group": "C2/m", "property": "phonon spectrum", "method": {"name": "harmonic phonons by finite displacements in r²SCAN+U+rVV10", "program": "Our DFT code for the forces and phonopy 4.13 for the interpolation, with our own scripts for the force constants and sums", "known_error": "In our tests of r²SCAN, 11 of 136 crystals with a measured structure had an imaginary mode, and in 7 crystals whose lowest mode was at 20i to 73i cm⁻¹, VASP's lay within 9 cm⁻¹ of it."}, "notes": ["The force constants are from frozen waves at 6 distinct wavevectors, on a superlattice that is at least 18 Å across.", "The LO–TO splitting is from Born charges and ε∞ found by perturbation theory in our DFT code with PBEsol+U, on the crystal as relaxed in PBEsol+U, with a U of 6.2 eV on Ni, so the longitudinal modes and the highest frequency are less sure than the rest.", "The optical frequencies at Γ are without the shift of the longitudinal modes.", "The zone's boundary is listed only where a wave doubles the cell.", "The dispersion's lines are in the reciprocal axes of the conventional cell, and run from Γ up to the wave that doubles the primitive cell. A point with * is interpolated, which is least sure for the lowest branches, and can make a real mode imaginary. At ζ = 0 the longitudinal modes have their shift for that direction.", "A negative frequency is an imaginary one.", "Wavevectors q are in the reciprocal axes of the conventional cell. After ≡ comes the shortest equivalent one.", "The remaining notes are on the crystal's structure and ground state.", "In our tests on five chlorides and bromides, the gap in r²SCAN with a U was up to 1.5 eV too narrow.", "r²SCAN+U+rVV10 can choose the wrong magnetic order, or give one to a crystal that really has none.", "With a U, an order of the d orbitals can distort a crystal far more than it really does."], "caution": "Some of these results are doubtful; see the notes after them.", "values": {"has_imaginary_modes": true, "most_imaginary_frequency_cm-1": -33, "most_imaginary_at": "q = (0, 0, 1/2)", "highest_frequency_cm-1": 328, "optical_frequencies_at_gamma_cm-1": [-32, 15, 27, 38, 43, 45, 47, 47, 48, 48, 48, 49, 50, 50, 63, 65, 66, 68, 72, 79, 80, 81, 81, 82, 83, 83, 85, 89, 93, 94, 98, 101, 116, 121, 123, 124, 128, 130, 131, 134, 135, 140, 144, 285, 286, 305, 307, 311, 312, 312, 313], "highest_longitudinal_frequency_at_gamma_cm-1": 328, "frequencies_at_zone_boundary_cm-1": {"q = (0, 0, 1/2)": [-33, 27, 35, 37, 37, 39, 42, 44, 45, 49, 52, 54, 54, 55, 58, 60, 60, 64, 65, 65, 67, 68, 71, 71, 72, 74, 76, 79, 80, 83, 88, 90, 96, 97, 100, 121, 122, 122, 127, 128, 130, 132, 135, 140, 140, 143, 286, 287, 303, 308, 311, 312, 315, 327], "q = (1, 0, 1/2)": [-29, 9, 34, 38, 38, 39, 40, 42, 45, 45, 47, 48, 49, 51, 52, 52, 62, 63, 63, 66, 68, 70, 70, 72, 74, 78, 80, 83, 84, 89, 90, 92, 94, 98, 98, 112, 120, 124, 129, 129, 130, 132, 133, 141, 145, 149, 286, 287, 303, 312, 312, 313, 315, 318], "q = (1, 0, 0) ≡ (0, 1, 0)": [-25, -20, 24, 34, 34, 35, 41, 41, 42, 43, 44, 46, 48, 50, 58, 59, 60, 63, 64, 66, 67, 68, 71, 75, 77, 79, 80, 82, 84, 84, 90, 91, 96, 100, 102, 113, 117, 128, 128, 129, 131, 132, 137, 139, 140, 149, 285, 286, 306, 308, 308, 312, 319, 319], "q = (1/2, 1/2, 1/2)": [-25, -16, 27, 30, 32, 34, 44, 44, 45, 45, 48, 48, 52, 52, 55, 57, 58, 63, 65, 66, 68, 69, 71, 72, 76, 76, 79, 80, 85, 88, 89, 93, 95, 96, 105, 110, 119, 125, 130, 130, 132, 132, 139, 140, 142, 142, 285, 286, 305, 310, 311, 313, 316, 318], "q = (1/2, 1/2, 0)": [-21, -10, 26, 28, 35, 36, 42, 44, 44, 45, 48, 48, 50, 51, 53, 55, 60, 64, 66, 68, 69, 69, 71, 75, 77, 77, 80, 82, 84, 86, 89, 90, 94, 95, 102, 113, 119, 124, 128, 129, 134, 135, 135, 136, 144, 146, 285, 288, 306, 309, 311, 313, 318, 319]}, "dispersion_cm-1": {"(ζ, 0, 0)": {"ζ = 0": [-32, 0, 0, 0, 15, 27, 38, 43, 45, 47, 48, 48, 48, 48, 49, 50, 50, 63, 65, 66, 68, 72, 79, 80, 81, 81, 82, 83, 85, 86, 93, 94, 94, 101, 105, 116, 121, 123, 124, 129, 130, 134, 135, 138, 144, 149, 285, 287, 307, 308, 311, 311, 313, 327], "ζ = 1/6*": [-32, 7, 10, 17, 17, 30, 39, 43, 45, 46, 47, 48, 48, 49, 50, 51, 52, 62, 65, 66, 68, 73, 77, 80, 80, 81, 81, 83, 84, 87, 92, 93, 94, 100, 103, 116, 120, 123, 125, 130, 130, 134, 135, 138, 144, 149, 285, 287, 307, 309, 310, 312, 313, 326], "ζ = 1/2*": [-31, 9, 20, 32, 36, 40, 43, 43, 44, 45, 45, 49, 50, 53, 53, 56, 59, 61, 64, 66, 68, 71, 73, 75, 76, 78, 78, 82, 83, 88, 89, 91, 94, 96, 102, 113, 119, 125, 127, 131, 132, 133, 133, 138, 144, 148, 285, 288, 306, 309, 310, 314, 315, 322], "ζ = 1": [-25, -20, 24, 34, 34, 35, 41, 41, 42, 43, 44, 46, 48, 50, 58, 59, 60, 63, 64, 66, 67, 68, 71, 75, 77, 79, 80, 82, 84, 84, 90, 91, 96, 100, 102, 113, 117, 128, 128, 129, 131, 132, 137, 139, 140, 149, 285, 286, 306, 308, 308, 312, 319, 319]}, "(0, ζ, 0)": {"ζ = 0": [-32, 0, 0, 0, 24, 27, 38, 43, 45, 47, 47, 48, 48, 48, 50, 50, 51, 63, 65, 66, 68, 71, 80, 81, 81, 81, 82, 83, 85, 89, 90, 94, 98, 100, 101, 116, 121, 123, 124, 128, 131, 134, 134, 140, 144, 149, 285, 286, 305, 307, 311, 312, 313, 322], "ζ = 1/2*": [-28, 12, 19, 25, 26, 35, 38, 41, 43, 45, 47, 47, 48, 49, 52, 52, 54, 60, 64, 69, 71, 71, 75, 76, 80, 80, 83, 84, 86, 87, 89, 89, 97, 99, 101, 115, 118, 124, 127, 129, 134, 134, 136, 138, 140, 150, 285, 286, 306, 308, 310, 312, 315, 321], "ζ = 1": [-25, -20, 24, 34, 34, 35, 41, 41, 42, 43, 44, 46, 48, 50, 58, 59, 60, 63, 64, 66, 67, 68, 71, 75, 77, 79, 80, 82, 84, 84, 90, 91, 96, 100, 102, 113, 117, 128, 128, 129, 131, 132, 137, 139, 140, 149, 285, 286, 306, 308, 308, 312, 319, 319]}, "(0, 0, ζ)": {"ζ = 0": [-32, 0, 0, 0, 15, 27, 38, 43, 45, 47, 47, 48, 48, 48, 49, 50, 51, 63, 65, 66, 68, 72, 79, 80, 81, 82, 83, 83, 85, 86, 93, 94, 98, 101, 113, 116, 121, 123, 124, 128, 130, 134, 135, 136, 142, 144, 285, 286, 305, 307, 311, 311, 313, 328], "ζ = 1/4*": [-33, 19, 21, 24, 30, 38, 41, 42, 45, 46, 46, 50, 50, 52, 54, 55, 59, 61, 65, 65, 69, 69, 74, 76, 77, 79, 79, 81, 85, 87, 91, 94, 96, 98, 104, 121, 121, 122, 126, 128, 130, 134, 135, 138, 141, 143, 285, 287, 304, 309, 309, 313, 314, 327], "ζ = 11/24*": [-33, 27, 34, 36, 38, 39, 42, 44, 45, 48, 51, 54, 54, 55, 58, 58, 61, 64, 65, 65, 67, 68, 70, 72, 72, 73, 76, 80, 80, 83, 88, 90, 96, 97, 100, 121, 122, 122, 127, 128, 130, 133, 135, 139, 140, 143, 286, 287, 303, 309, 311, 312, 315, 327], "ζ = 1/2": [-33, 27, 35, 37, 37, 39, 42, 44, 45, 49, 52, 54, 54, 55, 58, 60, 60, 64, 65, 65, 67, 68, 71, 71, 72, 74, 76, 79, 80, 83, 88, 90, 96, 97, 100, 121, 122, 122, 127, 128, 130, 132, 135, 140, 140, 143, 286, 287, 303, 308, 311, 312, 315, 327]}}, "density_of_states": {"bin_width_cm-1": 20, "percent_of_modes": [1, 7, 20, 18, 14, 5, 13, 4, 0, 0, 0, 0, 0, 0, 4, 10, 1], "percent_imaginary": 2.8}, "mean_frequency_cm-1": null, "zero_point_energy_meV_per_atom": null, "vibrational_entropy_J_per_K_mol_atoms": null, "isochoric_heat_capacity_J_per_K_mol_atoms": null}, "structure": {"cell": {"a": 12.862, "b": 12.797, "c": 9.584, "beta": 131.09}, "sites": [["Cs", "4g", 0, 0.162, 0], ["Cs", "4h", 0, 0.2531, 0.5], ["Cs", "4i", 0.3491, 0, 0.0204], ["Ni", "4i", 0.2336, 0, 0.4977], ["Cl", "4e", 0.25, 0.25, 0], ["Cl", "4i", 0.0004, 0, 0.3024], ["Cl", "4i", 0.2978, 0, 0.3276], ["Cl", "8j", 0.1603, 0.3601, 0.3145]], "relaxed_in": "r²SCAN+U+rVV10 (U = 2.4 eV on Ni)", "starting_structure": "a measured one from the Crystallography Open Database"}, "ground_state": {"method": "r²SCAN+U+rVV10", "program": "our DFT code", "energy_above_hull_meV_per_atom": 50, "magnetic_order": "ferromagnetic", "kind_of_order_is_decided_in_this_method": false}, "notes_on_the_results": {"notes": ["There are imaginary modes at 6 of the 6 wavevectors that were calculated. The lowest calculated mode is 33i cm⁻¹ at q = (0, 0, 1/2). It has 57% of its kinetic energy on Cl, 22% on Ni and 21% on Cs. Cl moves furthest. So the crystal would distort at 0 K, unless zero-point motion prevents it. Heat can make such a structure stable, which harmonic phonons can't show.", "The sums over the modes don't count as values, since they need every mode to be real. With every imaginary mode, which is 2.8% of all, taken as a real one of the same size, the sums over the zone give a mean frequency of 112 cm⁻¹, a zero-point energy of 20.8 meV per atom, and at 298 K an entropy of 47.5 and a heat capacity of 24.0 J/(K·mol of atoms). The lowest gap in the spectrum runs from 152 to 285 cm⁻¹.", "The forces are those of its calculated ferromagnetic order at 0 K.", "Its d or f orbitals are ordered, and how its modes split depends on which of their states the search found.", "The remaining notes are on the crystal's structure and ground state.", "The crystal's relaxation began in space group I4/mcm with 18 atoms in the primitive cell, and didn't keep that symmetry.", "The magnetic order is undecided, since the lowest states are too close to rank with confidence.", "The gap depends on the order: in r²SCAN+U+rVV10 and on the same k-points, another state, with opposed spins and no net moment, has a gap that is 0.07 eV wider."]}, "run_times": {"this_property": ["Our DFT code, r²SCAN+U+rVV10 single point, 142 runs (spin-polarised): from 32 s (18 atoms, 4×4×4 k-mesh) to 3.5 min (36 atoms, 32 k-points) on 16 vCPUs, summing to 4.6 h.", "Our DFT code, PBEsol+U single point, 4 runs (18 atoms, spin-polarised): from 10 s (2×2×2 k-mesh, light settings) to 22 s (16 k-points) on 4 vCPUs (AMD EPYC), summing to 63 s.", "Our DFT code, PBEsol+U single point (18 atoms, 4×4×4 k-mesh, spin-polarised): 17 s on 16 vCPUs (AMD EPYC).", "Our DFT code, PBEsol+U search for the lowest filling of the orbitals, 2 runs (18 atoms, 9 k-points, spin-polarised, light settings): 16 to 99 s each on 4 vCPUs (AMD EPYC).", "Our DFT code, PBEsol+U relaxation (18 atoms, 16 k-points, spin-polarised, 6 steps): 16 s on 16 vCPUs (AMD EPYC).", "Our DFT code, PBEsol+U single point with band energies, 2 runs (18 atoms, 4×4×4 k-mesh, spin-polarised): 27 s (bands at 41 k-points) and 40 s (bands at 67 k-points) on 16 vCPUs (AMD EPYC).", "Our DFT code, PBEsol+U DFPT permittivity and Born charges with their ground state (18 atoms, 3×3×3 k-mesh, spin-polarised): 5.1 min on 16 vCPUs (AMD EPYC).", "phonopy, phonon spectrum and thermal properties from given force constants (18 atoms): 9 s on 4 vCPUs (Intel Xeon).", "phonopy, phonon density of states from given force constants (18 atoms): 3 s on 4 vCPUs (Intel Xeon).", "phonopy, phonon dispersion from given force constants (18 atoms): 2 s on 4 vCPUs (Intel Xeon).", "Together these used 75 vCPU-hours."]}}